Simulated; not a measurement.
{"formula": "BiTeSe", "space_group": "C2/m", "property": "one free layer's structure and bands, and the energy to peel it off the crystal", "method": {"name": "r²SCAN+rVV10, with HSE06 for the gap that is marked so", "program": "dft", "known_error": "In our tests its exfoliation energies lay within the wide scatter of measurements for three crystals and 35% under the one measurement for a fourth, the gaps of 11 monolayers were on average a fifth narrower than tunnelling spectra give on a substrate (which itself narrows them), and the ionisation energies of three dichalcogenides were within 0.15 eV of the usual values on a substrate, so that with the narrow gaps their affinities came out 0.4 to 0.6 eV too large, while wide-gap BN's ionisation energy was 1.5 eV too small. Those tests were all without HSE06."}, "notes": ["Here k is in the reciprocal vectors of the layer's cell.", "The layer's other figures leave out spin–orbit coupling.", "The shortest contact between the crystal's layers is Se–Se.", "The layer was relaxed with about 14 Å of vacuum between its images, keeping its symmetry, and wasn't tested for distortions or unstable vibrations. Its cell is converged to about 0.3% by its stress, with any steps made between relaxations in fixed cells.", "The space group and the ground state are the bulk crystal's, as are the sizes of the errors in the later notes, though their warnings about the method hold for the layer too.", "The remaining notes are on the crystal's structure and ground state.", "The ground state's two gaps alone don't show whether spin–orbit coupling has inverted the bands.", "Without spin–orbit coupling, the gap in r²SCAN+rVV10 of a compound of Pb, Bi or Po can be far wider than the real one, as it is in PbTe and Bi₂Te₃.", "With spin–orbit coupling a gap in r²SCAN+rVV10 is usually too narrow, unless the bands are inverted, so it needn't be nearer the real one than the gap without."], "caution": "Some of these results are doubtful; see the notes after them.", "values": {"exfoliation_energy_meV_per_Å2": 35.4, "exfoliation_energy_meV_per_atom": 195, "layer_band_gap_eV": 1.04, "layer_gap_is_direct": null, "layer_least_direct_gap_eV": 1.1, "layer_least_direct_gap_at": "Γ", "layer_band_gap_hse06_eV": 1.45, "layer_band_gap_with_spin_orbit_eV": 0.63, "layer_ionisation_energy_eV": 4.62, "layer_electron_affinity_eV": 3.58, "layer_magnetic_order": "none", "layer_thickness_between_outermost_nuclei_Å": 2.75, "layer_strain_when_freed_percent": {"least": 0.2, "greatest": 1.1}, "layer_spacing_in_the_crystal_Å": 5.64, "shortest_contact_between_layers_Å": 3.33}, "structure": {"free_layer": {"layer_group_in_its_standard_setting": "c2/m11", "cell": {"a": 4.366, "b": 7.972, "gamma": 105.89}, "columns": ["element", "x", "y", "height_Å"], "atoms": [["Bi", 0.3226, 0.6452, -1.237], ["Bi", 0.6774, 0.3548, 1.237], ["Te", 0.9719, 0.9438, -1.286], ["Te", 0.0281, 0.0562, 1.286], ["Se", 0.6861, 0.3722, -1.377], ["Se", 0.3139, 0.6278, 1.377]], "relaxed_in": "r²SCAN+rVV10"}, "bulk_crystal": {"cell": {"a": 11.314, "b": 4.32, "c": 9.125, "beta": 123.33}, "sites": [["Bi", "4i", 0.2113, 0, 0.1636], ["Te", "4i", 0.1356, 0, 0.5383], ["Se", "4i", 0.4224, 0, 0.111]], "relaxed_in": "r²SCAN+rVV10", "starting_structure": "a calculated one from the Alexandria database"}}, "ground_state": {"method": "r²SCAN+rVV10", "program": "dft", "energy_above_hull_meV_per_atom": 43, "magnetic_order": "none"}, "notes_on_the_results": {"notes": ["The layer's gap comes out indirect, with its valence top at a point near k = (0.12, 0.44) and its conduction bottom at Γ, but by under 0.1 eV, too little for the method to settle.", "In HSE06, by the DFT code, at the same positions and without spin–orbit coupling, the layer's gap is 1.45 eV, direct or nearly so. The crystal's gap in HSE06 is 0.52 eV.", "In the DFT code's r²SCAN+rVV10, the layer's gap is 0.63 eV with spin–orbit coupling and 1.04 eV without. The gaps alone don't show whether it has inverted the bands."]}, "run_times": {"this_property": ["r²SCAN+rVV10 single point, 8 runs (6 atoms): from 10 s (15 k-points, cell with vacuum) to 19 s (196 k-points) on 4 vCPUs (AMD EPYC), summing to 2.1 min.", "r²SCAN+rVV10 single point, 2 runs (6 atoms, 196 k-points): 6 to 11 s each on 16 vCPUs (AMD EPYC).", "r²SCAN+rVV10 relaxation in a fixed cell, 4 runs (6 atoms, 28 k-points, cell with vacuum): from 10 s (5 steps) to 14 s (6 steps) on 16 vCPUs (AMD EPYC), summing to 45 s.", "r²SCAN+rVV10 single point with band energies, 8 runs (6 atoms, 18 k-points, cell with vacuum): from 19 s to 23 s (both of those: bands at 30 k-points) on 4 vCPUs (AMD EPYC), summing to 2.8 min.", "r²SCAN+rVV10 single point with band energies, 4 runs (6 atoms, 18 k-points, cell with vacuum): from 8 s to 11 s (both of those: bands at 45 k-points) on 16 vCPUs (AMD EPYC), summing to 40 s.", "HSE06 single point with band energies (6 atoms, 24 k-points, bands at 3 k-points, cell with vacuum): 24 s on 32 vCPUs (AMD EPYC).", "HSE06 single point with band energies, 2 runs (6 atoms, 100 k-points): 25 s (bands at 5 k-points) and 27 s (bands at 7 k-points) on 16 vCPUs (AMD EPYC).", "r²SCAN+rVV10+SOC single point with band energies, 2 runs (6 atoms, 15 k-points, cell with vacuum): 17 s (bands at 12 k-points) and 27 s (with a search for the band edges over many further k-points) on 16 vCPUs (AMD EPYC).", "Together these used 85 vCPU-minutes."]}}